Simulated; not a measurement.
{"formula": "U3Pt3Sn4", "space_group": "I-43d", "property": "altermagnetism and spin splitting", "method": {"name": "r²SCAN", "program": "The DFT code and BoltzTraP2 26.3.1", "known_error": "Its classing of a given order agreed with a second analysis for all 137 antiferromagnets in our tests, and r²SCAN overstated the largest splitting by 40% in the one metal that we set against photoemission (Yang et al., arXiv:2405.12575)."}, "notes": ["These values belong to the calculated collinear order, which may well not be the real one, and another order would have others.", "The remaining notes are on the crystal's structure and ground state.", "A partly filled 5f shell has several states in r²SCAN, and a calculation can end in one that is up to 0.1 eV per atom above the lowest, with another gap and another ranking of the magnetic orders. In our tests, r²SCAN's volumes for metals with moments on uranium ran from 4% too small to 7% too large.", "The moments on uranium are the spins alone, without the orbital moment, which opposes the spin and is usually as large or larger. The real moments on uranium, and their order, may be quite different, and in many such metals they vanish.", "DFT can miss strong correlation in the 5f bands of uranium, so the real states at the Fermi level may be quite different.", "r²SCAN can give a metal moments that are too large, or that the real one lacks, and can choose the wrong order."], "caution": "Some of these results are doubtful; see the notes after them.", "values": {"is_altermagnet": true, "largest_spin_moment_within_a_sphere_μB": 2.33, "wave_type": "d", "mean_splitting_in_the_top_1_eV_of_filled_states_eV": 0.02, "mean_splitting_in_the_bottom_1_eV_of_empty_states_eV": 0.036, "largest_splitting_in_those_filled_states_eV": 0.203, "largest_spin_polarisation_of_a_current_percent": 19, "is_clearly_below_other_sorts_of_order": null, "best_other_order_less_best_altermagnet_meV_per_magnetic_atom": 4.8}, "structure": {"cell": {"a": 9.802}, "sites": [["U", "12a", 0.375, 0, 0.25], ["Pt", "12b", 0.875, 0, 0.25], ["Sn", "16c", 0.0848, 0.0848, 0.0848]], "relaxed_in": "r²SCAN", "starting_structure": "a calculated one from the Materials Project"}, "ground_state": {"method": "r²SCAN", "program": "dft", "energy_above_hull_meV_per_atom": 16, "magnetic_order": "antiferromagnetic"}, "notes_on_the_results": {"notes": ["Those differ slightly, which adds to the error of any difference between the runs, and can by itself fail a check.", "In the calculated order, spins are opposed in 2/3 of the U–U pairs at 4.58 Å and in 1/3 at 5.48 Å. The real crystal's pattern can be another.", "It is an altermagnet, of d-wave type. No translation or inversion takes one spin's atoms to the other's, but a glide reflection does. So the two spins' bands are split, with a sign that changes across two surfaces through Γ. Of the orders that were searched, the best that isn't an altermagnet lies 4.8 meV per U higher. That compares the best order of each sort on the structure and k-points of the search's rougher runs, and so leaves out what each gains by relaxing. An order that alternates from cell to cell is no altermagnet. For each of the 4 distinct ways to double the cell, the one that is most like this order was also run, with no atom moved from this order's own relaxed structure. The lowest of those, which alternates across the (110) planes, lies 8.2 meV per U higher. The energy that is given for the best other order counts the lowest of the doubled cells too.", "The splittings leave out spin–orbit coupling, and are between each band and the same band of the other spin at its k-point. A mean splitting is over a mesh of 251 k-points that is skewed to keep off the planes where symmetry allows no splitting. The largest splitting found in the top 1 eV of the filled states is 0.20 eV, between −0.02 and +0.19 eV from the Fermi level, at N. Bands are paired in order of energy, which understates a splitting where they cross. By BoltzTraP2, at 300 K and with one relaxation time for both spins, a current is polarised by up to 19%, one way along [0 1 0] and the other way along [1 0 0].", "The remaining notes are on the crystal's structure and ground state.", "A distortion to a lower symmetry strains the crystal by up to 0.2% and shifts atoms by up to 0.02 Å, which is averaged out in the structure that is given."]}, "run_times": {"this_property": ["r²SCAN single point with band energies (20 atoms, 6×6×6 k-mesh, bands at 125 k-points, spin-polarised): 9.6 min on 16 vCPUs (Intel Xeon).", "BoltzTraP2, band interpolation and Boltzmann transport for one spin (20 atoms, 15 bands, 244 irreducible k-points): 3 s on 16 vCPUs (AMD EPYC).", "r²SCAN single point, 4 runs (spin-polarised): from 5.2 min (20 atoms, 128 k-points) to 9.5 min (40 atoms, 4×4×4 k-mesh) on 16 vCPUs (Intel Xeon), summing to 30 min.", "r²SCAN single point, with its SCF unconverged (40 atoms, 64 k-points, spin-polarised): 43 min on 16 vCPUs (Intel Xeon).", "r²SCAN single point (40 atoms, 64 k-points, spin-polarised): 85 min on 32 vCPUs (Intel Xeon).", "Together these used 67 vCPU-hours."]}}